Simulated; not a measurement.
{"formula": "La8Cu3O16", "space_group": "P1", "property": "surface energy and band edges", "of": {"face": "(0 1 -1)", "terminations": ["La, with O at 0.26 Å and O at 0.60 Å beneath it as cut", "O, with La at 0.18 Å, O at 0.55 Å, CuO at 0.84 Å and O at 1.06 Å beneath it as cut"]}, "method": {"name": "r²SCAN on a slab", "program": "dft"}, "notes": ["The cut breaks 25.3 La–O (2.55 to 2.82 Å) and 1.8 Cu–O (1.90 Å) bonds per nm², for the two new faces together.", "The slab's two sides differ, so its energy and stress are their means, and any pair of numbers is in the order of the terminations.", "The slab is bare and stoichiometric. A learned potential (PET-OMat) chose its cut.", "The remaining notes are on the crystal's structure and ground state.", "r²SCAN can choose the wrong magnetic order, or give one to a crystal that really has none."], "caution": "Some of these results are doubtful; see the notes after them.", "values": {"mean_surface_energy_J_per_m2": null, "ionisation_energy_eV": null, "electron_affinity_eV": null}, "structure": {"cell": {"a": 7.092, "b": 7.483, "c": 8.355, "alpha": 116.67, "beta": 96.7, "gamma": 105.22}, "sites": [["La", "1a", 0, 0, 0], ["La", "1a", -0.0017, 0.4815, 0.9964], ["La", "1a", 0.0009, 0.2417, 0.4864], ["La", "1a", 0.0072, 0.7248, 0.4841], ["La", "1a", 0.5479, 0.2027, 0.1345], ["La", "1a", 0.5516, 0.6879, 0.1378], ["La", "1a", 0.5547, 0.449, 0.6226], ["La", "1a", 0.5581, 0.934, 0.6244], ["Cu", "1a", 0.2778, 0.7157, 0.8116], ["Cu", "1a", 0.2766, 0.2145, 0.8093], ["Cu", "1a", 0.2775, 0.9648, 0.3106], ["O", "1a", 0.2731, 0.8382, 0.0595], ["O", "1a", 0.2792, 0.7246, 0.3102], ["O", "1a", 0.2819, 0.4703, 0.8113], ["O", "1a", 0.2733, 0.96, 0.8094], ["O", "1a", 0.2805, 0.5954, 0.5697], ["O", "1a", 0.2734, 0.3367, 0.0536], ["O", "1a", 0.2755, 0.2052, 0.3111], ["O", "1a", 0.2821, 0.0897, 0.5591], ["O", "1a", 0.6428, 0.0979, 0.3965], ["O", "1a", 0.6454, 0.8563, 0.8952], ["O", "1a", 0.6348, 0.3466, 0.9043], ["O", "1a", 0.6499, 0.6065, 0.4044], ["O", "1a", 0.9047, 0.3286, 0.2191], ["O", "1a", 0.9107, 0.8222, 0.2163], ["O", "1a", 0.9104, 0.5675, 0.7111], ["O", "1a", 0.9204, 0.0864, 0.7212]], "relaxed_in": "r²SCAN", "starting_structure": "a calculated one from the Materials Project", "slab": {"atoms": 162, "thickness_A": 19.9, "surface_cell": {"a": 8.85, "b": 12.71, "gamma": 80.1}}}, "ground_state": {"method": "r²SCAN", "program": "dft", "energy_above_hull_meV_per_atom": 45, "magnetic_order": "antiferromagnetic"}, "notes_on_the_results": {"notes": ["As cut, the slab has an electric field inside, from a polar cut or from charge that passes between its sides, and it wasn't relaxed. Another termination of this face needn't have one. Such a field tilts a slab's levels, and makes its energy depend on its thickness. So its figures are unreliable, and none is given as a value.", "The remaining notes are on the crystal's structure and ground state.", "Without a U, the gap in r²SCAN of a compound with moments on an open d shell can be several times too narrow."], "on_the_method": {"known_error": "None applies, since it gives no value."}}, "run_times": {"this_property": ["The learned potential PET-OMat, first guess at the structure, which DFT may not use (54 atoms): 17 s on 4 vCPUs (AMD EPYC).", "The learned potential PET-OMat, screening and relaxations of candidate slabs, 6 runs: from 10 s (at most 96 atoms) to 21 min (at most 200 atoms, 11 faces) on 16 vCPUs (AMD EPYC), summing to 33 min.", "r²SCAN single point, 15 runs (spin-polarised): from 77 s (108 atoms, 4 k-points, cell with vacuum) to 15 min (162 atoms, 12 k-points, cell with vacuum) on 16 vCPUs (AMD EPYC), summing to 95 min.", "r²SCAN single point, 10 runs (spin-polarised): from 4.1 min (54 atoms, 308 k-points) to 19 min (162 atoms, 28 k-points, cell with vacuum) on 32 vCPUs, summing to 1.9 h.", "r²SCAN relaxation in a fixed cell, 6 runs (spin-polarised, cell with vacuum): from 4.2 min (108 atoms, 6 k-points, 6 steps) to 14 min (162 atoms, 6 k-points, 8 steps) on 16 vCPUs (AMD EPYC), summing to 54 min.", "r²SCAN relaxation in a fixed cell (162 atoms, 20 k-points, spin-polarised, cell with vacuum, 7 steps): 17 min on 32 vCPUs (AMD EPYC).", "r²SCAN single point with band energies (162 atoms, 35 k-points, bands at 17 k-points, spin-polarised, cell with vacuum): 20 min on 32 vCPUs (AMD EPYC).", "r²SCAN single point with band energies, 4 runs (spin-polarised): from 26 s (54 atoms, 12 k-points, bands at 1 k-point) to 20 min (162 atoms, 12 k-points, bands at 17 k-points, cell with vacuum) on 16 vCPUs (AMD EPYC), summing to 37 min.", "HSE06 single point with band energies (54 atoms, 12 k-points, bands at 5 k-points, spin-polarised): 3.1 min on 32 vCPUs (AMD EPYC).", "HSE06 single point, out of memory (108 atoms, 6 k-points, spin-polarised, cell with vacuum): 54 s on 16 vCPUs (AMD EPYC).", "HSE06 single point, 2 runs (108 atoms, 4 k-points, spin-polarised, cell with vacuum): 7.5 to 7.7 min each on 32 vCPUs (AMD EPYC).", "Together these used 149 vCPU-hours.", "These runs were for 5 cuts of its faces together."]}}